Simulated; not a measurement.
{"formula": "K2CaCu3F12", "space_group": "C2/m", "property": "band gap", "method": {"name": "HSE06, without phonons or spin–orbit coupling", "program": "dft", "known_error": "In our tests HSE06 and r²SCAN disagreed on which magnets are half-metals, as on Co₂MnSi and Co₂FeSi, and we have no test of one spin's gap against measurement."}, "notes": ["HSE06 exaggerates a metal's splitting of the spins, and can make a half-metal of one that really has no such gap, or no moments.", "The calculation keeps the crystal's symmetry, so it could miss a gap that needs orbitals or charges to order, or atoms to pair.", "The remaining notes are on the crystal's structure and ground state.", "Without a U, r²SCAN can turn an insulating oxide or halide with moments into a metal.", "r²SCAN can give a metal moments that are too large, or that the real one lacks, and can choose the wrong order."], "caution": "The crystal's structure or ground state is in some doubt; see the notes after the results.", "values": {"band_gap_eV": 0.0, "gap_of_one_spin_eV": 2.31}, "structure": {"cell": {"a": 11.814, "b": 7.428, "c": 6.94, "beta": 122.31}, "sites": [["K", "4i", 0.3834, 0, 0.6247], ["Ca", "2a", 0, 0, 0], ["Cu", "2c", 0, 0, 0.5], ["Cu", "4e", 0.25, 0.25, 0], ["F", "4i", 0.119, 0, 0.4021], ["F", "4i", 0.2988, 0, 0.0952], ["F", "8j", 0.0924, 0.1883, 0.7177], ["F", "8j", 0.1442, 0.244, 0.1269]], "relaxed_in": "r²SCAN", "starting_structure": "a calculated one from the Alexandria database"}, "ground_state": {"method": "r²SCAN", "program": "dft", "energy_above_hull_meV_per_atom": 18, "band_gap_eV": 0.0, "magnetic_order": "ferrimagnetic", "kind_of_order_is_decided_in_this_method": false}, "notes_on_the_results": {"notes": ["The bands touch, cross or nearly do, so any gap is under 0.05 eV.", "The band edges aren't followed once the gap has closed, so how far the bands overlap or have crossed is unknown.", "It is a half-metal in HSE06: the majority spin has a gap of 2.31 eV, with the Fermi level about 2.0 eV above the gap's lower edge.", "In r²SCAN it isn't a half-metal.", "The remaining notes are on the crystal's structure and ground state.", "The crystal's relaxation began in space group R-3m with 18 atoms in the primitive cell, and didn't keep that symmetry.", "The magnetic order is undecided, since the lowest states are too close to rank with confidence.", "A non-collinear magnetic order, of which none was calculated, is likely to be lower.", "The ground state's Fermi level lies about 0.5 eV above a gap of about 0.4 eV, with 1 electron between them for every 18 atoms."]}, "run_times": {"this_property": ["HSE06 single point with band energies, 2 runs (18 atoms, 60 k-points, bands at 7 k-points, spin-polarised): 1.9 to 2.5 min each on 16 vCPUs (Intel Xeon).", "PBEsol+U single point, 2 runs (18 atoms, 12 k-points, spin-polarised): 7 to 9 s each on 4 vCPUs (Intel Xeon).", "PBEsol+U search for the lowest filling of the orbitals (18 atoms, 12 k-points, spin-polarised, light settings): 50 s on 4 vCPUs (Intel Xeon).", "Together these used 75 vCPU-minutes."]}}